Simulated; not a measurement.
{"formula": "HfMoAl", "space_group": "Amm2", "property": "relaxed structure and formation energy", "method": {"name": "r²SCAN", "program": "dft", "known_error": "On alloys and other crystals with few anions or none in our tests, it missed measured formation enthalpies by 0.05 eV per atom and volumes by 1.5% on average. Its competing phases and elements may have used any of our builds. Put on one zero, their energies agreed within 0.13 meV per atom in nine of ten, but about one magnetic run in fifty ended in another state."}, "notes": ["A learned potential took the relaxation's first steps, and DFT finished it. No distortion of lower symmetry was looked for, except any that an order of spins or orbitals brings, so the crystal may be unstable against one.", "The values with spin–orbit coupling rest on a further run, with no atom moved. All the others leave it out.", "The hull is built from a list of measured and predicted phases of these elements, in the same method. Most of those were relaxed by a learned potential and then loosely by DFT, which in a few left the potential's cell as it was.", "In our tests the cohesive energies of 22 transition metals missed by 0.4 eV per atom on average, and a compound carries its elements' errors in proportion.", "The states at the Fermi level are averaged over about 0.1 eV.", "A label such as Hf1 counts that element's sites, in the structure's order.", "The formation energy is relative to hcp Hf, bcc Mo and fcc Al.", "Our list of phases has no other structure of this formula, so none was compared.", "The relaxed crystal is itself among the listed phases, one from the Materials Project."], "structure": {"cell": {"a": 8.714, "b": 5.263, "c": 9.166}, "sites": [["Hf", "4c", 0.185, 0, 0], ["Hf", "4c", 0.3142, 0, 0.3359], ["Mo", "2a", 0, 0, 0.5011], ["Mo", "2b", 0.5, 0, 0.8397], ["Mo", "4d", 0, 0.2423, 0.2575], ["Al", "4c", 0.2508, 0, 0.6745], ["Al", "4e", 0.5, 0.2449, 0.0847]], "relaxed_in": "r²SCAN", "before_relaxation": {"source": "a calculated one from the Materials Project", "space_group": "Amm2", "cell": {"a": 8.7, "b": 5.262, "c": 9.164}, "sites": [["Hf", "4c", 0.185, 0, 0], ["Hf", "4c", 0.3141, 0, 0.336], ["Mo", "2a", 0, 0, 0.5013], ["Mo", "2b", 0.5, 0, 0.8399], ["Mo", "4d", 0, 0.2424, 0.2576], ["Al", "4c", 0.251, 0, 0.6745], ["Al", "4e", 0.5, 0.2448, 0.085]]}}, "values": {"formation_energy_eV_per_atom": -0.353, "energy_above_hull_meV_per_atom": 11, "cohesive_energy_eV_per_atom": 5.55, "band_gap_eV": 0.0, "states_at_fermi_level_per_eV_per_atom": 0.77, "unenhanced_sommerfeld_coefficient_mJ_per_K2_per_mol_of_atoms": 1.82, "density_g_per_cm3": 9.53, "volume_Å3_per_atom": 17.51, "magnetic_order": "none", "formation_energy_with_spin_orbit_eV_per_atom": -0.355, "band_gap_with_spin_orbit_eV": 0.0, "states_at_fermi_level_with_spin_orbit_per_eV_per_atom": 0.76, "dimensions_of_bonding": 3, "is_polar": true, "nearest_neighbours_Å": {"Mo–Mo": 2.55, "Al–Al": 2.58, "Mo–Al": 2.59, "Hf–Al": 3.04}, "neighbours": {"Hf1": "5 Al (1 at 3.04 and 4 at 3.13 Å), 7 Mo at 3.06 to 3.13 Å and 4 Hf (1 at 3.22, 2 at 3.23 and 1 at 3.28 Å)", "Hf2": "7 Al (2 at 3.07, 4 at 3.10 and 1 at 3.15 Å), 5 Mo (2 at 3.09, 2 at 3.10 and 1 at 3.13 Å) and 4 Hf (2 at 3.23, 1 at 3.24 and 1 at 3.28 Å)", "Mo1 and Mo3": "4 Mo at 2.55 to 2.71 Å, 2 Al at 2.68 to 2.70 Å and 6 Hf at 3.06 to 3.13 Å [icosahedron]", "Mo2": "6 Al (2 at 2.59, 2 at 2.65 and 2 at 2.70 Å) and 6 Hf (4 at 3.09 and 2 at 3.11 Å) [icosahedron]", "Al1": "4 Mo (1 at 2.65, 2 at 2.68 and 1 at 2.70 Å), 2 Al at 2.68 Å and 6 Hf at 3.04 to 3.15 Å [icosahedron]", "Al2": "4 Al (1 at 2.58 and 3 at 2.68 Å), 2 Mo at 2.59 and 2.70 Å and 6 Hf (4 at 3.10 and 2 at 3.13 Å) [icosahedron]"}, "lowest_mixture_of_other_formulas": [{"formula": "Hf4Mo3Al5", "space_group": "P-6m2", "share_of_atoms": 0.8, "formation_energy_eV_per_atom": -0.413, "structure_is_from": "our own calculations"}, {"formula": "HfMo2", "space_group": "Fd-3m", "share_of_atoms": 0.2, "formation_energy_eV_per_atom": -0.166, "structure_is_from": "the Materials Project"}], "energy_above_that_mixture_meV_per_atom": 11}, "notes_on_the_results": {"notes": ["No lower state came from starting with parallel spins."]}, "run_times": {"relaxation_and_ground_state": ["The learned potential PET-MAD, first guess at the structure, which DFT may not use (12 atoms): 12 s on 4 vCPUs (AMD EPYC).", "r²SCAN single point, 5 runs (12 atoms): from 20 s (180 k-points, light settings) to 47 s (180 k-points, spin-polarised, light settings) on 4 vCPUs, summing to 2.8 min.", "r²SCAN relaxation (12 atoms, 180 k-points, 5 steps): 22 s on 16 vCPUs (AMD EPYC).", "r²SCAN single point with band energies (12 atoms, 240 k-points, bands at 208 k-points): 78 s on 4 vCPUs (AMD EPYC).", "r²SCAN single point with density of states (12 atoms, 108 k-points, 864-point k-mesh for the density of states): 34 s on 4 vCPUs (Intel Xeon 6975P-C).", "r²SCAN+SOC single point with density of states (12 atoms, 108 k-points, 864-point k-mesh for the density of states): 5 s on one H100 GPU.", "Together these used 25 vCPU-minutes and 5 s of an H100."]}}